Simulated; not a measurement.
{"formula": "LiAuI6", "space_group": "P-1", "property": "refractive index and optical absorption", "method": {"name": "r²SCAN+rVV10 by independent particles, moved to HSE06's gap, without excitons, local fields, phonons or spin–orbit coupling", "program": "dft", "known_error": "In our tests on 54 crystals with direct gaps over 1.2 eV, it missed the refractive index measured below the gap by 3% on average, while Abbe numbers were about a quarter too high, and absorption near the edge was often only half the measured."}, "notes": ["Local fields would lower the index and the absorption most for light polarised perpendicular to its layers. In our tests on four layered semiconductors, that index less the one within the layers was 0.2 to 0.6 too high, so a large birefringence may be half the real one, and a small one many times too small or of the wrong sign. If p, d or f levels of Au and I form a band edge, spin–orbit coupling mixes them, which can brighten a weak or forbidden transition, though not one that parity forbids, and can shrink the spread between polarisations.", "The onsets share the error of HSE06's gap. In our one test on a compound with trivalent Cu, Ag or Au, the mixed-valent AgO, HSE06's gap was a few tenths of an eV narrower than the measured one, though it often overstates other metals' gaps between d levels.", "Coordinates of k are in the reciprocal axes of the conventional cell.", "The remaining notes are on the crystal's structure and ground state.", "With spin–orbit coupling a gap in r²SCAN+rVV10 is usually too narrow, so it needn't be nearer the real one than the gap without."], "caution": "Some of these results are doubtful; see the notes after them.", "values": {"refractive_index_at_long_wavelengths": 2.8, "electronic_permittivity": 7.82, "refractive_index_at_589_nm": 2.46, "refractive_index_at_589_nm_by_polarisation": {"at 45° from c": 2.07, "at 28° from b": 2.63, "at 44° from a": 3.14}, "birefringence_at_long_wavelengths": 0.709, "birefringence_at_589_nm": 1.072, "abbe_number": null, "onset_of_direct_absorption_at_1_per_μm_eV": 1.44, "onset_above_band_gap_eV": 0.02, "onset_of_direct_absorption_at_10_per_μm_eV": 1.61, "direct_absorption_at_589_nm_per_μm": 35, "efficiency_of_an_ideal_solar_cell_0.5_μm_thick_by_direct_absorption_percent": 31.9}, "structure": {"cell": {"a": 4.409, "b": 7.23, "c": 10.465, "alpha": 92.8, "beta": 96.11, "gamma": 95.4}, "sites": [["Li", "1a", 0, 0, 0], ["Au", "1e", 0.5, 0.5, 0], ["I", "2i", 0.0679, 0.31, 0.8332], ["I", "2i", 0.3986, 0.1123, 0.5935], ["I", "2i", 0.4875, 0.7869, 0.8486]], "relaxed_in": "r²SCAN+rVV10", "starting_structure": "a guess, made by putting other elements into another crystal's structure, and relaxing or resizing it with learned potentials"}, "ground_state": {"method": "r²SCAN+rVV10", "program": "dft", "energy_above_hull_meV_per_atom": 30, "magnetic_order": "none"}, "notes_on_the_results": {"notes": ["Every transition is moved up by 0.45 eV, which makes the least direct gap 1.44 eV, as in HSE06. That is also its band gap, to within 0.02 eV.", "The transition across r²SCAN+rVV10's least direct gap, at a point near k = (−0.05, 0.5, 0.01), is weak: its Kane energy 2|p|²/m is 0.55 eV, as a mean over polarisations. The first transition at that point whose mean Kane energy is 1 eV or more lies 1.84 eV higher.", "Some polarisation reaches 1 per μm at 1.44 eV, and at 1.72 eV all of them do, a spread of 0.28 eV. The first polarisation lies at 35° from c and the last at 30° from a, 86° apart.", "Up to 8 eV, the mean ε₂, smoothed by 0.1 eV, has peaks of 12 at 1.9 eV, 9.3 at 3.0 eV and 2.8 at 4.7 eV.", "Light of 589 nm lies above the direct gap, so the index there is the real part of a complex one, which we haven't tested and which can change fast with the wavelength. The mean index doesn't rise from 656 nm to 486, where it is 3.27 and 2.25, so it has no Abbe number.", "Sunlight (AM1.5G) offers 32.0 mA/cm² above the band gap of 1.42 eV, of which a film 500 nm thick on a mirror, with no reflection at its front, absorbs 30.9. With only the radiative loss of a perfect absorber with that gap, a film's efficiency would be 31.9%.", "Spin–orbit coupling, which is left out, narrows the least direct gap by 0.09 eV, and may move the onsets by as much.", "In hindsight, the test on AgO probably shows no error of HSE06's.", "The remaining notes are on the crystal's structure and ground state.", "In our tests on compounds of Rh, Ir, Pd, Pt or Au with oxygen or a halogen, so narrow a gap in r²SCAN+rVV10 was typically 45 to 65% narrower than HSE06's, which may itself be too wide."]}, "run_times": {"this_property": ["HSE06 single point with band energies (8 atoms, 48 k-points, bands at 4 k-points): 17 s on 32 vCPUs (AMD EPYC).", "r²SCAN+rVV10 single point with independent-particle optics (8 atoms, 56 k-points, 118 bands, k·p interpolation between the k-points): 87 s on 4 vCPUs (Intel Xeon).", "r²SCAN+rVV10 single point with independent-particle optics (8 atoms, 56 k-points, 1 k-point for the optics, 15 empty bands): 52 s on 4 vCPUs (Intel Xeon).", "Together these used 18 vCPU-minutes."]}}